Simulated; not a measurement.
{"formula": "Zr2Ir2Ga", "space_group": "Immm", "property": "orbital make-up of the electronic states", "method": {"name": "r²SCAN, with Löwdin's projections of the states", "program": "our DFT code", "known_error": "In our tests on 61 crystals, our DFT code and VASP agreed within 0.05 eV on a centre and 1 point on a share nine times in ten, but another choice of orbitals often changes a share by 10 to 60% of itself, and typically moves a centre by 0.1 eV, or by 0.3 for an early metal's d and 0.7 for a metal's p."}, "notes": ["Our DFT code projects the states on free atoms' orbitals, made orthogonal by Löwdin's method, and our own script averages over energy, so counts and shares are approximate.", "A shell's centre is the mean energy of the middle 80% of its filled states, over all its element's atoms, and its marks are the means around their 10% and 90% points. Its count includes its share of the bonds, so a formally empty shell has one too.", "Energies are from the Fermi level, and states are counted down to −12 eV, or −17 for Zr 4d, Ga 4s and Ga 4p. A shell may have gaps between its marks, so its centre is a mean and needn't be a level. Weight in a distant band can pull a mark far out, and the centre too.", "Densities of states are of both spins, and are converged to about 5%, except beside narrow peaks and in dips. Those at the Fermi level are averaged over about 0.1 eV, so beside a steep edge they take in its tail.", "The rest of the states lies in shells that aren't named, such as most elements' outer s, or in no orbital, as between the atoms. Most metals' empty p shells aren't projected on, so their neighbours' counts and shares take in part of that weight.", "These states are calculated without spin–orbit coupling, which would split Ir 5d."], "values": {"filled_shells": {"Zr 4d": {"electrons_per_atom": 2.9, "centre_eV": -2.62, "lower_mark_eV": -5.3, "upper_mark_eV": -0.3}, "Ir 5d": {"electrons_per_atom": 8.0, "centre_eV": -3.23, "lower_mark_eV": -4.9, "upper_mark_eV": -1.3}, "Ga 4s": {"electrons_per_atom": 1.2, "centre_eV": -7.44, "lower_mark_eV": -8.9, "upper_mark_eV": -2.3}, "Ga 4p": {"electrons_per_atom": 2.4, "centre_eV": -3.61, "lower_mark_eV": -6.0, "upper_mark_eV": -0.6}}, "states_at_the_fermi_level_per_eV_per_atom": 0.72, "mean_states_per_eV_per_atom_in_ranges_from_the_fermi_level": {"−1.5 to 0 eV": 0.68, "−0.3 to 0 eV": 0.81, "0 to 0.3 eV": 0.62, "0 to 1.5 eV": 0.69}, "shares_at_the_fermi_level_percent": {"Zr 4d": 56, "Ir 5d": 21, "Ga 4p": 12, "Ga 4s": 2, "the rest": 10}, "states_at_the_fermi_level_per_eV_per_atom_of_its_element": {"Zr 4d": 1.01, "Ir 5d": 0.37, "Ga 4s": 0.057, "Ga 4p": 0.41}}, "structure": {"cell": {"a": 4.153, "b": 5.578, "c": 7.785}, "sites": [["Zr", "4i", 0, 0, 0.3012], ["Ir", "4g", 0, 0.2622, 0], ["Ga", "2b", 0, 0.5, 0.5]], "relaxed_in": "r²SCAN", "starting_structure": "a calculated one from the Alexandria database"}, "ground_state": {"method": "r²SCAN", "program": "our DFT code", "energy_above_hull_meV_per_atom": 72, "magnetic_order": "none"}, "notes_on_the_results": {"notes": ["Within 1.5 eV of the Fermi level the density of states, per eV and atom and averaged over about 0.1 eV, is highest (0.85) at −0.15 eV. Within 1.5 eV of the Fermi level it is lowest (0.55) at −0.85 eV."]}, "run_times": {"this_property": ["Our DFT code, r²SCAN single point with density of states (5 atoms, 11×11×11 k-mesh, 20×20×20 k-mesh for the density of states): 19 s on 16 vCPUs (AMD EPYC)."]}}